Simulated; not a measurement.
{"formula": "Ba3SrO4", "space_group": "Cmmm", "property": "point defect", "of": {"defect": "V on Sr's site"}, "method": {"name": "r²SCAN supercell at one k-point, searched from several starting structures in PBEsol, relaxed in VASP, given its energies by single points in our DFT code, corrected for its size, and set against HSE06's band edges", "program": "VASP 6.6.1 for the supercells' structures, with our DFT code for their energies, our DFT code for the band edges and the permittivity, and pydefect 0.10.1 for the correction", "known_error": "Twenty-nine levels of Ti to Cu, nearly all in tetrahedral semiconductors, were 0.2 eV from measured ones on average, but both in gaps of over 3.5 eV were 0.8 too high; formation energies were 0.5 eV off for Schottky and Frenkel pairs, nearly all in halides, and a like calculation of neutral oxygen vacancies was 0.8 eV off. All those tests but the oxygen vacancies' had VASP's energies for the supercells, and not our DFT code's. The cells weren't relaxed again in our DFT code, which would usually change the energies only slightly. A capture's relaxation and emission peak are more sensitive to that."}, "notes": ["Charges from +3 to −1 were calculated, in a supercell of 48 atoms whose images lie 10.2 Å apart. There, at one mean-value k-point, away from Γ, VASP relaxed 30 defect structures with PBEsol, and then, with r²SCAN, the best at each charge that the defect held. A relaxation stops, often at its first step in the second functional, once it is predicted to gain under 4 meV more in the first or 8 meV in the second, and that gain is counted. One that runs out of steps may have up to 50 meV left. The size correction (after Kumagai and Oba) uses a static permittivity of 49 to 64 by axis.", "Where V has a partly filled d or f shell, its levels are less sure, since r²SCAN misplaces such a shell.", "The remaining notes are on the crystal's structure and ground state.", "The gap in r²SCAN is typically 20 to 30% too narrow, by our tests."], "caution": "Some of these results are doubtful; see the notes after them.", "structure": {"cell": {"a": 7.719, "b": 10.903, "c": 3.853}, "sites": [["Ba", "2a", 0, 0, 0], ["Ba", "4f", 0.25, 0.25, 0.5], ["Sr", "2b", 0.5, 0, 0], ["O", "4h", 0.2595, 0, 0.5], ["O", "4i", 0, 0.2559, 0]], "relaxed_in": "r²SCAN", "starting_structure": "a calculated one from the Alexandria database"}, "values": {"host_band_gap_eV": 3.4, "stable_charges": [3, 2, 0], "further_charges_may_be_stable": true, "transition_levels": [{"charges": "+3/+2", "above_valence_band_eV": 2.3, "below_conduction_band_eV": 1.1}, {"charges": "+2/0", "above_valence_band_eV": 3.02, "below_conduction_band_eV": 0.38}], "formation_energy_with_fermi_level_at_valence_band_top_eV": {"+3": -6.52, "+2": -4.22, "+1": -1.11, "0": 1.83}, "formation_energy_with_fermi_level_in_mid_gap_eV": -1.42, "growth_for_these_energies": {"favours_the_defect": "most", "chemical_potentials_from_elements_at_0_K_eV": {"V": 0.0, "Sr": -0.96}, "in_equilibrium_with": ["the phases into which the crystal would decompose, in its place", "elemental V", "solid BaO from the Materials Project", "solid SrO from the Materials Project", "solid Ba₃VO₅ (structure by analogy)"]}, "unpaired_electrons": {"+3": 0, "+2": 1, "0": 3}, "capture_of_a_carrier": {"charge_before": 2, "captures": "hole", "zero_phonon_line_eV": 2.3, "relaxation_energy_eV": 1.11, "mean_phonon_energy_meV": 63, "huang_rhys_factor": 17.6, "classical_barrier_to_nonradiative_capture_eV": 0.32, "emission_peak_if_radiative_eV": 1.19, "emission_width_at_300_K_eV": 0.68}}, "ground_state": {"method": "r²SCAN", "program": "our DFT code", "energy_above_hull_meV_per_atom": 24, "magnetic_order": "none"}, "notes_on_the_results": {"notes": ["Aligned by the mean electrostatic potential, HSE06's valence-band top lies 0.73 eV below r²SCAN's, and its conduction-band bottom 0.31 eV above r²SCAN's, whose gap is 2.36 eV with the supercell's settings. Unless it is said below, a deep level stays put while those edges move, so its depth changes by that edge's shift.", "The formation energies and levels are from single points in our DFT code with r²SCAN, at the same k-point, on the structures that VASP relaxed: the perfect cell's and the defect's at charges of +3, +2, +1, 0 and −1. The elements' energies are our DFT code's too, as the chemical potentials are. The structures, the spins, the orbitals that decide which states count and the relaxation that follows a capture are VASP's. So are r²SCAN's own gap and band edges above.", "The level (+2/0) takes more than one electron at once, but there the charge +1 lies 0.09 eV higher, so near that a negative U isn't shown.", "At a charge of +3, it has 4 O at 1.74 Å, where Sr had 6 O at 2.67 Å (of which 2 O are now 3.66 Å away), and lies 0.6 Å off the site, and 2 O atoms have moved 1.1 to 1.2 Å towards the defect's site. At a charge of +2, with one unpaired electron and 90% of the atoms' spin on one V, it has 4 O at 1.81 to 1.85 Å, where Sr had 6 O at 2.67 Å (of which 2 O are now 3.68 Å away), and lies 0.7 Å off the site, and 2 O atoms have moved 0.9 to 1.0 Å towards the defect's site. At a charge of 0, with three unpaired electrons and 93% of the atoms' spin on one V, it has 3 O at 1.92 to 1.98 Å, where Sr had 6 O at 2.67 Å (of which 3 O are now 3.66 to 3.69 Å away), and lies 0.9 Å off the site.", "These energies put the crystal 24 meV per atom above its competing phases of other formulas, which is within the functional's error, so it is taken as level with them, which narrows the chemical potentials' range or fixes them.", "At a charge of +2 the defect can capture a hole from the valence-band top, which frees 2.30 eV. The atoms then move, by 3.2 amu^½ Å in mass-weighted distance, and give 1.11 eV to phonons, so the emission peaks at 1.19 eV. Of that relaxation, 0.33 eV is the correction for the cell's size, mostly for the ions' polarisation beyond it. The motion and its forces are only those within the cell. By the forces that set off that motion, the phonons' mean energy is 63 meV, and so the Huang–Rhys factor is 18. That makes the band 0.62 eV wide at half its height in the cold, and 0.68 eV at 300 K. The two states' parabolas cross 0.32 eV up, which is the classical barrier to capture without light. Any error in HSE06's gap passes into these energies. Stiff modes rule the phonons' mean energy, so the Huang–Rhys factor is a lower bound. This isn't the light of a transition within V's own d or f shells, which wasn't calculated. In our tests in GaN, this method's emission peaks were 0.15 to 0.9 eV too low.", "With the Fermi level at the valence-band top, the formation energy is 6.57 eV at a charge of −1. By these runs that charge is never stable, and in a larger cell the defect may not keep it.", "O₂ is taken as no richer than at 1000 K and 1 bar, and all else is at 0 K. With the Fermi level less than 2.17 eV above the valence-band top its energy is below zero, so it would form until it had pushed the Fermi level back.", "Only the nearest neighbours are listed, so longer bonds may be left out. HSE06 often makes so wide a gap too narrow, by a few tenths of an eV or, in the widest, by over 2 eV, so levels may lie further from one edge or both than is given, and one just inside the true gap may be missed. The edges' error also passes into the formation energies of charged states, and of those with a shallow or localised carrier."]}, "run_times": {"this_property": ["Our DFT code, r²SCAN single point (8 atoms, 54 k-points): 5 s on 4 vCPUs (AMD EPYC).", "Our DFT code, HSE06 single point with band energies (8 atoms, 54 k-points, bands at 1 k-point): 27 s on 16 vCPUs (AMD EPYC).", "Our DFT code, r²SCAN single point with band energies (8 atoms, 128 k-points, bands at 4 k-points): 7 s on 4 vCPUs (AMD EPYC).", "Our DFT code, r²SCAN DFPT Γ-point phonons, permittivity and Born charges with their ground state (8 atoms, 96 k-points, further k-points of its own for the field's response): 20 s on 16 vCPUs (AMD EPYC).", "pydefect, finite-size charge corrections, 31 runs: 2 to 3 s each on 4 vCPUs (AMD EPYC), summing to 69 s.", "Our DFT code, r²SCAN single point, 6 runs (48 atoms, 1 k-point): from 28 s to 1.7 min (spin-polarised) on 4 vCPUs (Intel Xeon), summing to 6.5 min.", "Its runs, timed or not, include those on the perfect crystal, and any on an element, but not those behind its hull of competing phases."]}}